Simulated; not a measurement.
{"formula": "MgCdTe2", "space_group": "Pm", "property": "spin–orbit splittings at the band edges", "method": {"name": "r²SCAN with spin–orbit coupling", "program": "dft", "known_error": "In our tests on 11 semiconductors with no atom heavier than tellurium, r²SCAN's split-off energies were typically 5% under the measured ones (in Carrier and Wei, arXiv:cond-mat/0403409), while its gaps are usually too narrow, and its spin splittings have had only one test against measurement (Sakano et al., arXiv:1205.3005)."}, "notes": ["The bands, and so the gap, were made self-consistent with spin–orbit coupling, with no atom moved.", "The remaining notes are on the crystal's structure and ground state.", "The gap in r²SCAN+rVV10 is typically 20 to 30% too narrow, by our tests.", "With spin–orbit coupling a gap in r²SCAN+rVV10 is usually too narrow, so it needn't be nearer the real one than the gap without."], "caution": "The crystal's structure or ground state is in some doubt; see the notes after the results.", "structure": {"cell": {"a": 7.862, "b": 4.66, "c": 7.87, "beta": 108.48}, "sites": [["Mg", "1a", 0, 0, 0], ["Mg", "1b", 0.2502, 0.5, 0.2663], ["Cd", "1a", 0.5095, 0, 0.5082], ["Cd", "1b", 0.5025, 0.5, 0.003], ["Te", "1a", 0.1188, 0, 0.3823], ["Te", "1a", 0.6288, 0, 0.8831], ["Te", "1b", 0.1217, 0.5, 0.8805], ["Te", "1b", 0.6395, 0.5, 0.3842]], "relaxed_in": "r²SCAN+rVV10", "starting_structure": "a calculated one from the Alexandria database"}, "values": {"r²SCAN_gap_without_the_coupling_eV": 1.76, "r²SCAN_gap_with_the_coupling_eV": 1.53, "valence_top_at": "Γ", "conduction_bottom_at": "Γ", "valence_spin_splitting_meV": 0, "valence_spin_splitting_coefficient_α_eV_Å": 0.17, "conduction_spin_splitting_meV": 0, "conduction_spin_splitting_coefficient_α_eV_Å": 0.29}, "ground_state": {"method": "r²SCAN+rVV10", "program": "dft", "energy_above_hull_meV_per_atom": 71, "magnetic_order": "none"}, "notes_on_the_results": {"notes": ["Without the coupling, the valence edge at Γ has three levels within 154 meV. With it, the second pair of levels there lies 90 meV lower than the first, and the third 706 meV lower. The closest fit to one threefold level has a split-off energy of 651 meV. That doesn't count as a value, since without the coupling another level lies 526 meV lower, and the coupling here may be strong enough to mingle the two.", "Without the coupling, the conduction edge isn't a threefold level that lies clear of the other bands, so it gets no split-off energy.", "Spins at the valence edge: the band's two branches lie within 1 meV of each other. Near Γ they part by 2αk, with a linear coefficient α of 0.17 eV Å roughly along [0 0 1], 0.10 along [0 1 0], and next to nothing at right angles to both. The spins keep mostly to one axis, along [0 1 0]. Their component along it makes up 93% of their squared length, with each direction of k weighted by its splitting squared. But the spin–orbit field that splits the branches keeps less to one axis than the spins do, since they follow it more fully along some axes than along others. The field's share, which is the largest α² over the sum of α² along α's three principal axes, is 74%, and counts as the overall share. Rashba's pattern makes up 57% of the spins' squared length, with the same weights.", "Spins at the conduction edge: the band's two branches lie within 1 meV of each other. Near Γ they part by 2αk, with a linear coefficient α of 0.29 eV Å roughly across [3 0 1] and next to nothing along it. The spins circle round the point at right angles to k, in Rashba's pattern. Their component along any one axis makes up at most 51% of their squared length, with each direction of k weighted by its splitting squared. Rashba's pattern makes up 100% of the spins' squared length, with the same weights.", "The remaining notes are on the crystal's structure and ground state.", "Another structure of this formula, one from the Materials Project in space group R3m, lies 68 meV per atom below the crystal."]}, "run_times": {"this_property": ["r²SCAN single point, 2 runs (8 atoms): 12 s (32 k-points) and 21 s (128 k-points) on 4 vCPUs (AMD EPYC).", "r²SCAN single point with band energies (8 atoms, 32 k-points, bands at 100 k-points): 11 s on 16 vCPUs (AMD EPYC).", "r²SCAN single point with band energies (8 atoms, 32 k-points, bands at 11 k-points): 12 s on 4 vCPUs (AMD EPYC).", "r²SCAN+SOC single point with band energies (8 atoms, 32 k-points, with a search for the band edges over many further k-points): 46 s on 16 vCPUs (AMD EPYC).", "Together these used 18 vCPU-minutes."]}}